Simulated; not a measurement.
{"formula": "HgCd3Te4", "space_group": "P-4m2", "property": "point defect", "of": {"defect": "Te on Hg's site"}, "method": {"name": "DD-RSH-CAM supercell at one k-point, with the atoms held where r²SCAN+rVV10 left them after a search in PBEsol, and corrected for its size", "program": "VASP 6.6.1, with our DFT code for the band gap and the permittivities, and pydefect 0.10.1 for the correction", "known_error": "This sort of defect wasn't checked systematically, but donors' levels deeper than 0.1 eV were 0.4 eV from measured ones on average, and anion vacancies' 0.2 eV."}, "notes": ["Charges from +4 to −2 were calculated, in a supercell of 48 atoms whose images lie 10.3 Å apart. There, at one mean-value k-point, away from Γ, VASP relaxed 27 defect structures with PBEsol, and then, with r²SCAN+rVV10, the best at each charge that the defect held. A relaxation stops, often at its first step in the second functional, once it is predicted to gain under 4 meV more in the first or 8 meV in the second, and that gain is counted. One that runs out of steps may have up to 50 meV left. The size correction (after Kumagai and Oba) uses a static permittivity of 12.3 to 13.4 by axis.", "The remaining notes are on the crystal's structure and ground state.", "The ground state's two gaps alone don't show whether spin–orbit coupling has inverted the bands.", "Without spin–orbit coupling, a narrow gap in r²SCAN+rVV10 of a compound of Sb, Te, Hg or Tl can be too wide as well as too narrow.", "With spin–orbit coupling a gap in r²SCAN+rVV10 is usually too narrow, unless the bands are inverted, so it needn't be nearer the real one than the gap without."], "caution": "Some of these results are doubtful; see the notes after them.", "structure": {"cell": {"a": 4.611, "c": 13.03}, "sites": [["Hg", "1a", 0, 0, 0], ["Cd", "1d", 0, 0, 0.5], ["Cd", "2f", 0.5, 0.5, 0.2501], ["Te", "2g", 0, 0.5, 0.1256], ["Te", "2g", 0, 0.5, 0.625]], "relaxed_in": "r²SCAN+rVV10", "starting_structure": "a calculated one from the Alexandria database"}, "values": {"host_band_gap_eV": 1.44, "stable_charges": [2, 1, 0, -2], "transition_levels": [{"charges": "+2/+1", "above_valence_band_eV": 0.29, "below_conduction_band_eV": 1.15}, {"charges": "+1/0", "above_valence_band_eV": 0.48, "below_conduction_band_eV": 0.96}, {"charges": "0/-2", "above_valence_band_eV": 1.11, "below_conduction_band_eV": 0.33}]}, "ground_state": {"method": "r²SCAN+rVV10", "program": "our DFT code", "energy_above_hull_meV_per_atom": 3, "magnetic_order": "none"}, "notes_on_the_results": {"notes": ["VASP then ran DD-RSH-CAM on five of the defect's structures and on the perfect cell, with the atoms held. Those are the states that were stable in r²SCAN or might become so, and the hybrid hasn't tested any other charge. The valence-band top is the perfect cell's highest level, moved by r²SCAN's step from its k-point to the true top, and the gap of 1.4 eV is DD-RSH-CAM's by our DFT code. These values leave out spin–orbit coupling, which narrows the ground state's gap by 0.25 eV. DD-RSH-CAM's share of exact exchange falls from 100% at short range to 11% at long range, which is the inverse of the crystal's electronic permittivity, and is half way between at 0.4 Å.", "As the Fermi level rises through the gap, the defect's charge goes from +2 to +1, then 0, then −2. (+2/+1) lies 0.29 eV above the valence-band top and 1.15 eV below the conduction-band bottom. (+1/0) lies 0.48 eV above the valence-band top and 0.96 eV below the conduction-band bottom. (0/−2) lies 1.11 eV above the valence-band top and 0.33 eV below the conduction-band bottom. It takes more than one electron at once (negative U), and there the charge −1 lies 0.10 eV higher.", "Counting from the valence-band top, the study from r²SCAN+rVV10's energies, in HSE06's gap of 1.1 eV, has (+2/+1) at 0.14 eV; (+1/0) at 0.34 eV; (0/−2) at 0.85 eV. That puts (+2/+1) 0.97 eV, (+1/0) 0.77 eV and (0/−2) 0.26 eV below HSE06's conduction-band bottom.", "At a charge of +2, it has 4 Te at 2.91 to 3.01 Å, where Hg had 4 Te at 2.83 Å. At a charge of +1, with one unpaired electron and 88% of the atoms' spin on two Te, it has 4 Te at 2.89 to 3.36 Å, where Hg had 4 Te at 2.83 Å, and lies 0.6 Å off the site. At a charge of 0, it has 3 Te at 2.89 to 2.95 Å, where Hg had 4 Te at 2.83 Å (of which 1 Te is now 3.68 Å away), and lies 1.0 Å off the site. At a charge of −2, it has 2 Cd at 2.87 Å and 2 Te at 2.97 to 3.05 Å, where Hg had 4 Te at 2.83 Å (of which 2 Te are now 3.87 to 3.90 Å away), and lies 2.0 Å off the site, and one Te atom has moved 1.7 Å away from the defect's site.", "That near the valence-band top, and at so high a charge, (+2/+1) may not lie in the gap at all, given the error of the correction for the cell's size.", "At a charge of −2 it has moved so far that it is really an interstitial beside a vacancy. Places off the site weren't searched at a charge of +4, and so small an ion may lie lower at one. Only the nearest neighbours are listed, so longer bonds may be left out.", "The charge +1 is stable by only 0.10 eV, which is within this method's error, so it may not be stable at all."]}, "run_times": {"this_property": ["Our DFT code, r²SCAN DFPT permittivity and Born charges with their ground state (8 atoms, 128 k-points, further k-points of its own for the field's response): 31 s on 16 vCPUs (AMD EPYC).", "Our DFT code, RPA@r²SCAN dielectric matrix at one q-point with its ground state (8 atoms, 4 k-points, 1,156 empty bands, 150 eV screening cutoff): 32 s on 16 vCPUs (AMD EPYC).", "Our DFT code, DD-RSH-CAM single point (8 atoms, 50 k-points): 61 s on 16 vCPUs (AMD EPYC).", "Our DFT code, r²SCAN single point, 2 runs (8 atoms): 8 s (32 k-points) and 12 s (128 k-points) on 4 vCPUs (AMD EPYC).", "Our DFT code, r²SCAN single point with band energies, 3 runs (8 atoms): from 11 s (100 k-points, bands at 3 k-points) to 29 s (100 k-points, bands at 63 k-points) on 4 vCPUs (AMD EPYC), summing to 52 s.", "Our DFT code, HSE06 single point (8 atoms, 50 k-points): 45 s on 16 vCPUs (AMD EPYC).", "Our DFT code, r²SCAN DFPT Γ-point phonons, permittivity and Born charges with their ground state (8 atoms, 128 k-points, further k-points of its own for the field's response): 83 s on 16 vCPUs (AMD EPYC).", "pydefect, finite-size charge corrections, 29 runs: 2 to 4 s each on 4 vCPUs, summing to 67 s.", "Its runs, timed or not, include those on the perfect crystal, and the semilocal search for the defect's structures."]}}